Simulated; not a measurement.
{"formula": "C6H11NO2", "space_group": "P-1", "property": "electric field gradients and quadrupole couplings", "method": {"name": "r²SCAN+rVV10", "program": "dft", "known_error": "In our tests on 74 crystals, 83 quadrupole couplings of various elements lay typically 10% from the measured ones, and within 25% four times in five, though small ones can be far off."}, "notes": ["The gradients are for atoms at rest. Vzz is the tensor's principal value of largest size. A coupling is the size of eQVzz/h, for the isotope's tabulated quadrupole moment Q (Stone, IAEA, INDC(NDS)-0833, 2021). A site's number counts its element's sites in the structure's order.", "Our tests had no ²H, and no ¹⁴N in a molecule. Where water or a CH₃, NH₃ or NH₄ group turns, a measured coupling is an average, and can be far smaller.", "The remaining notes are on the crystal's structure and ground state.", "In a crystal of molecules, the gap in r²SCAN+rVV10 was typically 35 to 45% narrower than by G₀W₀ in our tests."], "caution": "Some of these results are doubtful; see the notes after them.", "structure": {"cell": {"a": 5.034, "b": 6.317, "c": 10.83, "alpha": 96.9, "beta": 102.04, "gamma": 114.11}, "sites": [["C", "2i", -0.027, 0.3009, 0.2633], ["C", "2i", 0.0593, 0.7992, 0.8777], ["C", "2i", 0.1194, 0.57, 0.2701], ["C", "2i", 0.1716, 0.2325, 0.3614], ["C", "2i", 0.2281, 0.375, 0.0925], ["C", "2i", 0.3551, 0.6104, 0.195], ["H", "2i", 0.0566, 0.3847, 0.7788], ["H", "2i", 0.0836, 0.9806, 0.8924], ["H", "2i", 0.1021, 0.6946, 0.4562], ["H", "2i", 0.1765, 0.3998, -0.0062], ["H", "2i", 0.2452, 0.7542, 0.7151], ["H", "2i", 0.2625, 0.8029, 0.9406], ["H", "2i", 0.3161, 0.9017, 0.389], ["H", "2i", 0.3939, 0.304, 0.1008], ["H", "2i", 0.3951, 0.7666, 0.1539], ["H", "2i", 0.4482, 0.7141, 0.4505], ["H", "2i", 0.43, 0.3554, 0.7371], ["O", "2i", 0.1886, 0.2913, 0.4799], ["O", "2i", 0.3092, 0.1244, 0.3209], ["N", "2i", 0.2567, 0.7277, 0.4019]], "relaxed_in": "r²SCAN+rVV10", "starting_structure": "a measured one from the Crystallography Open Database"}, "values": {"sites": {"C1": {"Vzz_1e21_V_per_m2": -1.01, "asymmetry": 0.5}, "C2": {"Vzz_1e21_V_per_m2": 0.77, "asymmetry": 0.97}, "C3": {"Vzz_1e21_V_per_m2": 3.02, "asymmetry": 0.28}, "C4": {"Vzz_1e21_V_per_m2": 3.91, "asymmetry": 0.31}, "C5": {"Vzz_1e21_V_per_m2": 0.85, "asymmetry": 0.82}, "C6": {"Vzz_1e21_V_per_m2": 0.73, "asymmetry": 0.89}, "H1": {"Vzz_1e21_V_per_m2": 2.67, "asymmetry": 0.06, "isotope": "2H", "quadrupole_coupling_size_MHz": 0.185, "highest_NQR_line_MHz": 0.142}, "H2": {"Vzz_1e21_V_per_m2": 2.83, "asymmetry": 0.03, "isotope": "2H", "quadrupole_coupling_size_MHz": 0.195, "highest_NQR_line_MHz": 0.148}, "H3": {"Vzz_1e21_V_per_m2": 2.43, "asymmetry": 0.06, "isotope": "2H", "quadrupole_coupling_size_MHz": 0.168, "highest_NQR_line_MHz": 0.129}, "H4": {"Vzz_1e21_V_per_m2": 2.83, "asymmetry": 0.02, "isotope": "2H", "quadrupole_coupling_size_MHz": 0.195, "highest_NQR_line_MHz": 0.147}, "H5": {"Vzz_1e21_V_per_m2": 2.55, "asymmetry": 0.02, "isotope": "2H", "quadrupole_coupling_size_MHz": 0.176, "highest_NQR_line_MHz": 0.133}, "H6": {"Vzz_1e21_V_per_m2": 2.76, "asymmetry": 0.02, "isotope": "2H", "quadrupole_coupling_size_MHz": 0.191, "highest_NQR_line_MHz": 0.144}, "H7": {"Vzz_1e21_V_per_m2": 2.16, "asymmetry": 0.04, "isotope": "2H", "quadrupole_coupling_size_MHz": 0.149, "highest_NQR_line_MHz": 0.113}, "H8": {"Vzz_1e21_V_per_m2": 2.81, "asymmetry": 0.03, "isotope": "2H", "quadrupole_coupling_size_MHz": 0.195, "highest_NQR_line_MHz": 0.147}, "H9": {"Vzz_1e21_V_per_m2": 2.77, "asymmetry": 0.01, "isotope": "2H", "quadrupole_coupling_size_MHz": 0.192, "highest_NQR_line_MHz": 0.144}, "H10": {"Vzz_1e21_V_per_m2": 2.49, "asymmetry": 0.07, "isotope": "2H", "quadrupole_coupling_size_MHz": 0.172, "highest_NQR_line_MHz": 0.132}, "H11": {"Vzz_1e21_V_per_m2": 2.72, "asymmetry": 0.04, "isotope": "2H", "quadrupole_coupling_size_MHz": 0.188, "highest_NQR_line_MHz": 0.143}, "O1": {"Vzz_1e21_V_per_m2": -11.7, "asymmetry": 0.66, "isotope": "17O", "quadrupole_coupling_size_MHz": 7.26, "highest_NQR_line_MHz": 2.03}, "O2": {"Vzz_1e21_V_per_m2": -13.1, "asymmetry": 0.43, "isotope": "17O", "quadrupole_coupling_size_MHz": 8.14, "highest_NQR_line_MHz": 2.36}, "N": {"Vzz_1e21_V_per_m2": 2.71, "asymmetry": 0.23, "Vzz_axis": "towards a neighbouring C", "isotope": "14N", "quadrupole_coupling_size_MHz": 1.34, "highest_NQR_line_MHz": 1.08}}}, "ground_state": {"method": "r²SCAN+rVV10", "program": "dft", "energy_above_hull_meV_per_atom": 87, "magnetic_order": "none"}, "notes_on_the_results": {"notes": ["By Löwdin's projections, N's p orbital along the axis of Vzz holds 1.27 electrons, and the two across it 1.42 each on average. These counts move charge from anions to cations, so they compare only between sites with like neighbours, and to about 0.03 electron. In our tests an imbalance of under 0.2 electron followed the gradient poorly.", "Where the asymmetry is near 1, Vzz's sign and axis say little.", "The remaining notes are on the crystal's structure and ground state.", "Its volume ends 7% smaller than in the measured structure from which it began. The calculation leaves out thermal and zero-point expansion."]}, "run_times": {"this_property": ["r²SCAN+rVV10 single point with electric field gradients (40 atoms, 140 k-points): 12 s on 16 vCPUs (AMD EPYC).", "r²SCAN+rVV10 single point (40 atoms, 140 k-points): 20 s on 16 vCPUs (AMD EPYC).", "Together these used 8.5 vCPU-minutes."]}}